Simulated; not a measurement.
{"formula": "Rb3AcPu2Te6", "space_group": "C2/m", "property": "relaxed structure and formation energy", "method": {"name": "r²SCAN+rVV10", "program": "dft", "known_error": "On compounds of Pa to Cm in our tests, with or without rVV10, it missed over 50 measured formation enthalpies by 0.07 to 0.08 eV per atom and 147 volumes by 2.2% on average."}, "notes": ["A learned potential took the relaxation's first steps, and DFT finished it. No distortion of lower symmetry was looked for, except any that an order of spins or orbitals brings, so the crystal may be unstable against one.", "The values with spin–orbit coupling rest on a further run, with no atom moved and the spins started along c. All the others leave it out. With Pa to Cm we haven't tested the coupling's effect on the formation energy against measurement, and it can differ much between functionals and between programs.", "The hull is built from a list of measured and predicted phases of these elements, in the same method. Most of those were relaxed by a learned potential and then loosely by DFT, which in a few left the potential's cell as it was.", "In our tests the cohesive energies of Th to Cm missed by up to 1 eV per atom.", "The density takes Pu's mass number as 244.", "A label such as Rb1 counts that element's sites, in the structure's order.", "The formation energy is relative to bcc Rb, fcc Ac, distorted δ-Pu (not its usual form, antiferromagnetic in r²SCAN+rVV10, unlike the real metal) and trigonal Te.", "Our list of phases has no other structure of this formula, so none was compared.", "A partly filled 5f shell has several states in r²SCAN, and a calculation can end in one that is up to 0.1 eV per atom above the lowest, with another gap and another ranking of the magnetic orders.", "The moments on plutonium are the spins alone, without the orbital moment, which opposes the spin and is usually as large or larger. The real moments on plutonium, and their order, may be quite different, or they may vanish. With five 5f electrons plutonium's real moment is about 1 μB at most, and with six it is zero, so a larger spin here doesn't mean a larger real moment.", "Actinium and plutonium have no stable isotopes, so this crystal is radioactive.", "r²SCAN+rVV10 can choose the wrong magnetic order, or give one to a crystal that really has none."], "caution": "Some of these results are doubtful; see the notes after them.", "structure": {"cell": {"a": 8.168, "b": 14.03, "c": 8.819, "beta": 107.91}, "sites": [["Rb", "2a", 0, 0, 0], ["Rb", "4g", 0, 0.3371, 0], ["Ac", "2d", 0, 0.5, 0.5], ["Pu", "4h", 0, 0.167, 0.5], ["Te", "4i", 0.2227, 0, 0.7068], ["Te", "8j", 0.2425, 0.3266, 0.7086]], "relaxed_in": "r²SCAN+rVV10", "before_relaxation": {"source": "a calculated one from the Alexandria database", "space_group": "C2/m", "cell": {"a": 8.147, "b": 14.112, "c": 8.959, "beta": 107.71}, "sites": [["Rb", "2a", 0, 0, 0], ["Rb", "4g", 0, 0.3369, 0], ["Ac", "2d", 0, 0.5, 0.5], ["Pu", "4h", 0, 0.1671, 0.5], ["Te", "4i", 0.2191, 0, 0.7031], ["Te", "8j", 0.2426, 0.3257, 0.7041]]}}, "values": {"formation_energy_eV_per_atom": -1.552, "energy_above_hull_meV_per_atom": 4, "cohesive_energy_eV_per_atom": 3.95, "band_gap_eV": 0.47, "gap_is_direct": true, "least_direct_gap_eV": 0.47, "density_g_per_cm3": 6.0, "volume_Å3_per_atom": 40.06, "magnetic_order": "ferromagnetic", "kind_of_order_is_decided_in_this_method": true, "net_moment_μB_per_formula_unit": 10.0, "formation_energy_with_spin_orbit_eV_per_atom": -1.531, "band_gap_with_spin_orbit_eV": 0.45, "dimensions_of_bonding": 3, "is_polar": false, "nearest_neighbours_Å": {"Pu–Te": 3.17, "Ac–Te": 3.32, "Rb–Te": 3.59}, "neighbours": {"Rb1": "6 Te (2 at 3.59 and 4 at 3.69 Å) [RbTe₆ octahedron, angles 79 to 101°]", "Rb2": "6 Te (2 at 3.60, 2 at 3.67 and 2 at 3.70 Å) [RbTe₆ octahedron, angles 78 to 103°]", "Ac": "6 Te at 3.32 Å [AcTe₆ octahedron, angles 85 to 95°]", "Pu": "6 Te (2 at 3.17, 2 at 3.18 and 2 at 3.19 Å) [PuTe₆ octahedron, angles 85 to 93°]", "Te1": "2 Pu at 3.18 Å, 1 Ac at 3.32 Å and 3 Rb (1 at 3.59 and 2 at 3.67 Å)", "Te2": "2 Pu at 3.17 and 3.19 Å, 1 Ac at 3.32 Å and 3 Rb (1 at 3.60, 1 at 3.69 and 1 at 3.70 Å)"}, "lowest_mixture_of_other_formulas": [{"formula": "RbPuTe2", "space_group": "R-3m", "share_of_atoms": 0.667, "formation_energy_eV_per_atom": -1.453, "structure_is_by_analogy": true}, {"formula": "RbAcTe2", "space_group": "R-3m", "share_of_atoms": 0.333, "formation_energy_eV_per_atom": -1.763, "structure_is_by_analogy": true}], "energy_above_that_mixture_meV_per_atom": 4}, "notes_on_the_results": {"notes": ["Through its 6 Te, Ac shares edges with 6 Pu. Through its 6 Te, Pu shares edges with 3 Ac and 3 Pu. That count leaves out Rb.", "The gap depends on the magnetic order: on the k-points of the final runs in r²SCAN+rVV10, an order with opposed spins at +2.7 meV per Pu has a gap about 0.4 eV wider than the given order's.", "The band gap is direct, at Γ. Both edges of the gap belong to the majority spin.", "Spin–orbit coupling changes the gap by at most a third, and on average narrows the direct gaps by under a third of the least one, so the bands are taken not to be inverted by it.", "In r²SCAN+rVV10, a gap as narrow as this crystal's is often half the real one, or less."]}, "run_times": {"relaxation_and_ground_state": ["The learned potential PET-OMat, first guess at the structure, which DFT may not use (12 atoms): 9 s on 4 vCPUs (Intel Xeon).", "r²SCAN+rVV10 single point, 5 runs (12 atoms, spin-polarised): from 2.2 min (24 k-points, light settings) to 5.3 min (3×3×3 k-mesh) on 4 vCPUs (Intel Xeon), summing to 19 min.", "r²SCAN+rVV10 single point, 10 runs (spin-polarised): from 26 s (24 atoms, 12 k-points, light settings) to 4.0 min (12 atoms, 128 k-points) on 16 vCPUs, summing to 17 min.", "r²SCAN+rVV10 single point (24 atoms, 50 k-points, spin-polarised): 13 min on 32 vCPUs (Intel Xeon).", "r²SCAN+rVV10 relaxation, 4 runs (spin-polarised): from 5.5 min (12 atoms, 100 k-points, 2 steps) to 14 min (24 atoms, 24 k-points, 4 steps) on 16 vCPUs (Intel Xeon), summing to 41 min.", "r²SCAN+rVV10 relaxation, 2 runs (24 atoms, spin-polarised): 51 min (50 k-points, 4 steps) and 92 min (24 k-points, 13 steps) on 32 vCPUs (Intel Xeon).", "r²SCAN+rVV10 single point with band energies, 3 runs (12 atoms, spin-polarised): from 85 s (100 k-points, bands at 98 k-points) to 2.5 min (100 k-points, bands at 5 k-points) on 16 vCPUs, summing to 6.0 min.", "r²SCAN+rVV10+SOC single point with band energies, 2 runs (12 atoms, 3×3×3 k-mesh): 3.0 min (bands at 12 k-points) and 25 min (with a search for the band edges over many further k-points) on 16 vCPUs.", "Together these used 109 vCPU-hours."]}}